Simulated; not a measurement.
{"material": "amorphous Si₀.₉Y₀.₁O₁.₉₅ on 4H-SiC", "family": "amorphous insulators on GaN and silicon carbide", "design": {"channel": "4H-SiC", "host": "Si", "guest": "Y", "share": 0.1, "nitrogen": 0}, "what": "one periodic stack of amorphous Si₀.₉Y₀.₁O₁.₉₅ and 4H-SiC(0001), with two interfaces", "formula": "Y4C120H24O82Si152", "method": "Quenched from the melt with the learned potential PET-MAD, and partly relaxed in r²SCAN with the channel's inner planes held. The barriers use this stack's line-up, HSE06 edges for the channel, and dielectric-dependent PBE0 edges for the vibrating glass. The channel is two mirrored halves, whose backs are capped with hydrogen and face each other across a gap.", "check_against_measurements": {"summary": "Barriers for holes were compared with 18 photoemission values from three groups, mostly of simple oxides on GaN. A change of insulator within one group's values was 0.63 eV off, against 1.03 eV for predicting no change, but among the metal oxides alone it was hardly better than predicting no change. Barriers for electrons failed the same check (1.6 eV off, no better than no change), and oxynitrides, the interface's own dipole and the other properties are unchecked.", "properties": {"barrier for holes": {"bar": "missed, with an error in a change of 0.63 eV, where 0.5 was allowed and predicting no change gives 1.03", "least_change_taken_as_resolved": "0.65 eV"}}, "failed": {"barrier for electrons": "an error in a change of 1.63 eV, against a bar of 0.50 and 1.60 for predicting no change"}}, "known_limit": "Against 12 measured cases on GaN and SiC, ten of this method's conduction edges were within about 0.8 eV, as often high as low. MgO's was about 3 eV too low, and that of an oxide of Al and Ti 1.5 eV too high. So a change in the barrier for electrons between insulators was no better than predicting none.", "caveats": ["By our own rule, a cell is partly crystallised if its cations' strongest Bragg peak is over half a perfect crystal's. Glassy ones have 0.15 to 0.4 of it, and some lie between.", "The hybrid's gaps of these glasses can miss those of real films by about 2 eV either way. Silica's is 9.9 eV against a measured 8.9 (Afanas'ev and Stesmans, 2000), and MgO's barriers on GaN are 2.3 eV for holes and 0.1 for electrons, against a measured 1.2 and 2.8 (Supardan and colleagues, 2019)."], "against_photoemission": "This very pair wasn't compared. In the check's SiO₂ on 4H-SiC, the insulator's conduction edge over the channel's valence edge is 0.13 eV above one group's measured value, and the barrier for holes is 0.88 eV above one group's measured value. This design may miss by another amount.", "quench_ps": 13.8, "partly_crystallised": false, "strongest_bragg_peak_of_the_cations": 0.197, "barriers_ev": {"electrons": 2.624, "holes": 3.091}, "r2scan_gap_at_one_k_point_ev": 2.719, "largest_force_left_ev_angstrom": 0.093, "structure_from_learned_potential": {"lattice_angstrom": [[9.228, 5.328, 0.0], [-9.228, 5.328, 0.0], [0.0, 0.0, 44.773]], "sites_fractional": [["Si", 0.002, 0.504, 0.6143], ["Si", 0.1737, 0.8482, 0.6133], ["Si", 0.9968, 0.9994, 0.6094], ["Si", 0.1698, 0.3419, 0.6087], ["Si", 0.3372, 0.6751, 0.6145], ["Si", 0.3281, 0.174, 0.6113], ["Si", 0.507, 0.5066, 0.6109], ["Si", 0.6676, 0.8325, 0.6103], ["Si", 0.5071, 0.0098, 0.6131], ["Si", 0.6655, 0.3296, 0.6138], ["Si", 0.835, 0.6696, 0.611], ["Si", 0.8397, 0.1687, 0.6113], ["C", 0.1698, 0.6745, 0.6005], ["C", 0.3391, 0.0104, 0.5985], ["C", 0.1632, 0.1699, 0.5964], ["C", 0.3394, 0.5095, 0.5982], ["C", 0.5013, 0.8385, 0.5992], ["C", 0.5009, 0.3356, 0.5988], ["C", 0.6699, 0.6693, 0.5957], ["C", 0.8317, 0.0004, 0.5966], ["C", 0.6731, 0.1706, 0.5981], ["C", 0.8328, 0.4996, 0.5997], ["C", 0.0034, 0.8357, 0.5978], ["C", 0.0017, 0.3389, 0.5975], ["Si", 0.1673, 0.6683, 0.557], ["Si", 0.3344, 0.0018, 0.5561], ["Si", 0.166, 0.167, 0.5549], ["Si", 0.3348, 0.5027, 0.5557], ["Si", 0.4995, 0.8339, 0.5563], ["Si", 0.5005, 0.3335, 0.5561], ["Si", 0.6671, 0.6669, 0.5548], ["Si", 0.8326, 0.9999, 0.555], ["Si", 0.6678, 0.1674, 0.556], ["Si", 0.833, 0.4993, 0.5566], ["Si", 0.0007, 0.8332, 0.5556], ["Si", 0.9997, 0.3343, 0.5556], ["C", 0.1667, 0.5, 0.5419], ["C", 0.3333, 0.8333, 0.5419], ["C", 0.1667, 1.0, 0.5419], ["C", 0.3333, 0.3333, 0.5419], ["C", 0.5, 0.6667, 0.5419], ["C", 0.5, 0.1667, 0.5419], ["C", 0.6667, 0.5, 0.5419], ["C", 0.8333, 0.8333, 0.5419], ["C", 0.6667, 1.0, 0.5419], ["C", 0.8333, 0.3333, 0.5419], ["C", 0.0, 0.6667, 0.5419], ["C", 0.0, 0.1667, 0.5419], ["Si", 0.1667, 0.5, 0.4996], ["Si", 0.3333, 0.8333, 0.4996], ["Si", 0.1667, 1.0, 0.4996], ["Si", 0.3333, 0.3333, 0.4996], ["Si", 0.5, 0.6667, 0.4996], ["Si", 0.5, 0.1667, 0.4996], ["Si", 0.6667, 0.5, 0.4996], ["Si", 0.8333, 0.8333, 0.4996], ["Si", 0.6667, 1.0, 0.4996], ["Si", 0.8333, 0.3333, 0.4996], ["Si", 0.0, 0.6667, 0.4996], ["Si", 0.0, 0.1667, 0.4996], ["C", 0.1667, 0.6667, 0.4855], ["C", 0.3333, 0.0, 0.4855], ["C", 0.1667, 0.1667, 0.4855], ["C", 0.3333, 0.5, 0.4855], ["C", 0.5, 0.8333, 0.4855], ["C", 0.5, 0.3333, 0.4855], ["C", 0.6667, 0.6667, 0.4855], ["C", 0.8333, 0.0, 0.4855], ["C", 0.6667, 0.1667, 0.4855], ["C", 0.8333, 0.5, 0.4855], ["C", 0.0, 0.8333, 0.4855], ["C", 0.0, 0.3333, 0.4855], ["Si", 0.1667, 0.6667, 0.4433], ["Si", 0.3333, 0.0, 0.4433], ["Si", 0.1667, 0.1667, 0.4433], ["Si", 0.3333, 0.5, 0.4433], ["Si", 0.5, 0.8333, 0.4433], ["Si", 0.5, 0.3333, 0.4433], ["Si", 0.6667, 0.6667, 0.4433], ["Si", 0.8333, 0.0, 0.4433], ["Si", 0.6667, 0.1667, 0.4433], ["Si", 0.8333, 0.5, 0.4433], ["Si", 0.0, 0.8333, 0.4433], ["Si", 0.0, 0.3333, 0.4433], ["C", 1.0, 0.5, 0.4294], ["C", 0.1667, 0.8333, 0.4294], ["C", 0.0, 0.0, 0.4294], ["C", 0.1667, 0.3333, 0.4294], ["C", 0.3333, 0.6667, 0.4294], ["C", 0.3333, 0.1667, 0.4294], ["C", 0.5, 0.5, 0.4294], ["C", 0.6667, 0.8333, 0.4294], ["C", 0.5, 1.0, 0.4294], ["C", 0.6667, 0.3333, 0.4294], ["C", 0.8333, 0.6667, 0.4294], ["C", 0.8333, 0.1667, 0.4294], ["Si", 1.0, 0.5, 0.3871], ["Si", 0.1667, 0.8333, 0.3871], ["Si", 0.0, 0.0, 0.3871], ["Si", 0.1667, 0.3333, 0.3871], ["Si", 0.3333, 0.6667, 0.3871], ["Si", 0.3333, 0.1667, 0.3871], ["Si", 0.5, 0.5, 0.3871], ["Si", 0.6667, 0.8333, 0.3871], ["Si", 0.5, 1.0, 0.3871], ["Si", 0.6667, 0.3333, 0.3871], ["Si", 0.8333, 0.6667, 0.3871], ["Si", 0.8333, 0.1667, 0.3871], ["C", 0.1667, 0.6667, 0.373], ["C", 0.3333, 0.0, 0.373], ["C", 0.1667, 0.1667, 0.373], ["C", 0.3333, 0.5, 0.373], ["C", 0.5, 0.8333, 0.373], ["C", 0.5, 0.3333, 0.373], ["C", 0.6667, 0.6667, 0.373], ["C", 0.8333, 0.0, 0.373], ["C", 0.6667, 0.1667, 0.373], ["C", 0.8333, 0.5, 0.373], ["C", 0.0, 0.8333, 0.373], ["C", 0.0, 0.3333, 0.373], ["H", 0.1667, 0.6667, 0.3491], ["H", 0.3333, 0.0, 0.3491], ["H", 0.1667, 0.1667, 0.3491], ["H", 0.3333, 0.5, 0.3491], ["H", 0.5, 0.8333, 0.3491], ["H", 0.5, 0.3333, 0.3491], ["H", 0.6667, 0.6667, 0.3491], ["H", 0.8333, 0.0, 0.3491], ["H", 0.6667, 0.1667, 0.3491], ["H", 0.8333, 0.5, 0.3491], ["H", 0.0, 0.8333, 0.3491], ["H", 0.0, 0.3333, 0.3491], ["Si", 0.0037, 0.5086, 0.9986], ["Si", 0.1719, 0.84, 0.9988], ["Si", 0.9986, 0.9989, 0.0006], ["Si", 0.1602, 0.3313, 0.9981], ["Si", 0.3363, 0.6706, 0.0001], ["Si", 0.3353, 0.1634, 0.0002], ["Si", 0.4898, 0.4926, 0.0008], ["Si", 0.6655, 0.8331, 0.0009], ["Si", 0.5024, 0.9991, 0.0014], ["Si", 0.6625, 0.3407, 0.9986], ["Si", 0.8353, 0.671, 0.0011], ["Si", 0.8339, 0.1708, 0.9993], ["C", 0.1694, 0.6719, 0.0131], ["C", 0.3358, 0.0, 0.0148], ["C", 0.1675, 0.1679, 0.0128], ["C", 0.3269, 0.4989, 0.0132], ["C", 0.5012, 0.8334, 0.0159], ["C", 0.497, 0.3316, 0.015], ["C", 0.6628, 0.6637, 0.0135], ["C", 0.8326, 0.0019, 0.0139], ["C", 0.6671, 0.1723, 0.0124], ["C", 0.8339, 0.5019, 0.0131], ["C", 0.0035, 0.8357, 0.0145], ["C", 0.9993, 0.3377, 0.0133], ["Si", 0.1672, 0.6678, 0.0558], ["Si", 0.3335, 0.9997, 0.0565], ["Si", 0.1671, 0.1673, 0.0557], ["Si", 0.3316, 0.4995, 0.0559], ["Si", 0.5, 0.8331, 0.057], ["Si", 0.4995, 0.3327, 0.0566], ["Si", 0.6657, 0.666, 0.0561], ["Si", 0.8331, 0.0005, 0.0562], ["Si", 0.6669, 0.1682, 0.0556], ["Si", 0.8335, 0.4998, 0.0558], ["Si", 0.0012, 0.8339, 0.0564], ["Si", 0.0001, 0.3345, 0.0558], ["C", 0.1667, 0.5, 0.0702], ["C", 0.3333, 0.8333, 0.0702], ["C", 0.1667, 1.0, 0.0702], ["C", 0.3333, 0.3333, 0.0702], ["C", 0.5, 0.6667, 0.0702], ["C", 0.5, 0.1667, 0.0702], ["C", 0.6667, 0.5, 0.0702], ["C", 0.8333, 0.8333, 0.0702], ["C", 0.6667, 1.0, 0.0702], ["C", 0.8333, 0.3333, 0.0702], ["C", 0.0, 0.6667, 0.0702], ["C", 0.0, 0.1667, 0.0702], ["Si", 0.1667, 0.5, 0.1125], ["Si", 0.3333, 0.8333, 0.1125], ["Si", 0.1667, 1.0, 0.1125], ["Si", 0.3333, 0.3333, 0.1125], ["Si", 0.5, 0.6667, 0.1125], ["Si", 0.5, 0.1667, 0.1125], ["Si", 0.6667, 0.5, 0.1125], ["Si", 0.8333, 0.8333, 0.1125], ["Si", 0.6667, 1.0, 0.1125], ["Si", 0.8333, 0.3333, 0.1125], ["Si", 0.0, 0.6667, 0.1125], ["Si", 0.0, 0.1667, 0.1125], ["C", 0.1667, 0.6667, 0.1266], ["C", 0.3333, 0.0, 0.1266], ["C", 0.1667, 0.1667, 0.1266], ["C", 0.3333, 0.5, 0.1266], ["C", 0.5, 0.8333, 0.1266], ["C", 0.5, 0.3333, 0.1266], ["C", 0.6667, 0.6667, 0.1266], ["C", 0.8333, 0.0, 0.1266], ["C", 0.6667, 0.1667, 0.1266], ["C", 0.8333, 0.5, 0.1266], ["C", 0.0, 0.8333, 0.1266], ["C", 0.0, 0.3333, 0.1266], ["Si", 0.1667, 0.6667, 0.1687], ["Si", 0.3333, 0.0, 0.1687], ["Si", 0.1667, 0.1667, 0.1687], ["Si", 0.3333, 0.5, 0.1687], ["Si", 0.5, 0.8333, 0.1687], ["Si", 0.5, 0.3333, 0.1687], ["Si", 0.6667, 0.6667, 0.1687], ["Si", 0.8333, 0.0, 0.1687], ["Si", 0.6667, 0.1667, 0.1687], ["Si", 0.8333, 0.5, 0.1687], ["Si", 0.0, 0.8333, 0.1687], ["Si", 0.0, 0.3333, 0.1687], ["C", 1.0, 0.5, 0.1826], ["C", 0.1667, 0.8333, 0.1826], ["C", 0.0, 0.0, 0.1826], ["C", 0.1667, 0.3333, 0.1826], ["C", 0.3333, 0.6667, 0.1826], ["C", 0.3333, 0.1667, 0.1826], ["C", 0.5, 0.5, 0.1826], ["C", 0.6667, 0.8333, 0.1826], ["C", 0.5, 1.0, 0.1826], ["C", 0.6667, 0.3333, 0.1826], ["C", 0.8333, 0.6667, 0.1826], ["C", 0.8333, 0.1667, 0.1826], ["Si", 1.0, 0.5, 0.2249], ["Si", 0.1667, 0.8333, 0.2249], ["Si", 0.0, 0.0, 0.2249], ["Si", 0.1667, 0.3333, 0.2249], ["Si", 0.3333, 0.6667, 0.2249], ["Si", 0.3333, 0.1667, 0.2249], ["Si", 0.5, 0.5, 0.2249], ["Si", 0.6667, 0.8333, 0.2249], ["Si", 0.5, 1.0, 0.2249], ["Si", 0.6667, 0.3333, 0.2249], ["Si", 0.8333, 0.6667, 0.2249], ["Si", 0.8333, 0.1667, 0.2249], ["C", 0.1667, 0.6667, 0.239], ["C", 0.3333, 0.0, 0.239], ["C", 0.1667, 0.1667, 0.239], ["C", 0.3333, 0.5, 0.239], ["C", 0.5, 0.8333, 0.239], ["C", 0.5, 0.3333, 0.239], ["C", 0.6667, 0.6667, 0.239], ["C", 0.8333, 0.0, 0.239], ["C", 0.6667, 0.1667, 0.239], ["C", 0.8333, 0.5, 0.239], ["C", 0.0, 0.8333, 0.239], ["C", 0.0, 0.3333, 0.239], ["H", 0.1667, 0.6667, 0.2629], ["H", 0.3333, 0.0, 0.2629], ["H", 0.1667, 0.1667, 0.2629], ["H", 0.3333, 0.5, 0.2629], ["H", 0.5, 0.8333, 0.2629], ["H", 0.5, 0.3333, 0.2629], ["H", 0.6667, 0.6667, 0.2629], ["H", 0.8333, 0.0, 0.2629], ["H", 0.6667, 0.1667, 0.2629], ["H", 0.8333, 0.5, 0.2629], ["H", 0.0, 0.8333, 0.2629], ["H", 0.0, 0.3333, 0.2629], ["O", 0.1835, 0.3563, 0.6453], ["O", 0.6521, 0.0895, 0.6969], ["O", 0.8526, 0.3546, 0.8628], ["Si", 0.9499, 0.086, 0.8272], ["O", 0.2532, 0.9162, 0.7971], ["Si", 0.0493, 0.6995, 0.8702], ["O", 0.6467, 0.2994, 0.6501], ["O", 0.5156, 0.8513, 0.9153], ["Si", 0.4954, 0.9707, 0.8961], ["O", 0.4949, 0.3554, 0.7524], ["O", 0.3841, 0.998, 0.9157], ["O", 0.8726, 0.6332, 0.8634], ["Si", 0.5501, 0.4172, 0.942], ["O", 0.8455, 0.1798, 0.9628], ["Si", 0.2286, 0.2641, 0.6685], ["O", 0.0227, 0.5364, 0.9624], ["Si", 0.5482, 0.9349, 0.8341], ["O", 0.6512, 0.1107, 0.8338], ["Si", 0.448, 0.3021, 0.8799], ["O", 0.9018, 0.5483, 0.7245], ["Si", 0.1058, 0.9703, 0.7358], ["O", 0.0675, 0.1867, 0.6851], ["O", 0.6389, 0.8497, 0.8377], ["O", 0.6695, 0.8099, 0.6466], ["O", 0.1898, 0.8942, 0.6486], ["O", 0.3621, 0.6919, 0.9635], ["O", 0.4415, 0.8995, 0.8627], ["Si", 0.8392, 0.4329, 0.7926], ["O", 0.7374, 0.8138, 0.7841], ["O", 0.5336, 0.5252, 0.6474], ["O", 0.1611, 0.0265, 0.92], ["O", 0.3803, 0.5723, 0.7603], ["O", 0.8476, 0.6903, 0.9657], ["O", 0.681, 0.6333, 0.8257], ["Si", 0.3867, 0.9283, 0.7787], ["Si", 0.7278, 0.5291, 0.8454], ["Si", 0.9851, 0.2471, 0.9402], ["O", 0.921, 0.6026, 0.7821], ["O", 0.6389, 0.5756, 0.9257], ["O", 0.9719, 0.1179, 0.9184], ["Si", 0.9199, 0.0693, 0.6678], ["O", 0.3668, 0.8191, 0.7512], ["Y", 0.2442, 0.0365, 0.8346], ["O", 0.126, 0.5844, 0.7549], ["O", 0.95, 0.3902, 0.8088], ["O", 0.6684, 0.6459, 0.6965], ["Si", 0.0043, 0.4397, 0.8432], ["Si", 0.8086, 0.368, 0.7268], ["O", 0.3456, 0.1442, 0.9639], ["Si", 0.7597, 0.1793, 0.8622], ["O", 0.3013, 0.8466, 0.6926], ["Si", 0.3976, 0.1943, 0.7677], ["O", 0.7695, 0.3363, 0.7627], ["O", 0.4808, 0.8901, 0.8016], ["Si", 0.0132, 0.645, 0.7513], ["Si", 0.999, 0.9867, 0.9289], ["O", 0.5076, 0.978, 0.9652], ["O", 0.8596, 0.1584, 0.648], ["Si", 0.296, 0.6457, 0.7468], ["Y", 0.083, 0.424, 0.6862], ["O", 0.3791, 0.2409, 0.8009], ["Si", 0.265, 0.9669, 0.6807], ["Y", 0.5349, 0.4223, 0.7067], ["O", 0.4721, 0.093, 0.7647], ["Y", 0.4773, 0.4875, 0.7907], ["O", 0.7166, 0.9799, 0.7443], ["Si", 0.7428, 0.8043, 0.8205], ["O", 0.9899, 0.9898, 0.9648], ["O", 0.9826, 0.3701, 0.9191], ["O", 0.8201, 0.6752, 0.6472], ["O", 0.1906, 0.8642, 0.9621], ["O", 0.8883, 0.8251, 0.9157], ["O", 0.8982, 0.0907, 0.7928], ["O", 0.297, 0.1899, 0.6474], ["O", 0.1416, 0.9797, 0.6998], ["O", 0.0843, 0.8138, 0.7446], ["Si", 0.5836, 0.1659, 0.6763], ["O", 0.6457, 0.3649, 0.9625], ["O", 0.131, 0.3147, 0.9615], ["O", 0.9605, 0.9725, 0.7458], ["O", 0.2417, 0.1093, 0.7503], ["O", 0.466, 0.3026, 0.9159], ["O", 0.417, 0.1231, 0.6869], ["O", 0.9125, 0.3112, 0.7153], ["O", 0.131, 0.8671, 0.8655], ["O", 0.0831, 0.6123, 0.8443], ["O", 0.6491, 0.8321, 0.9642], ["O", 0.3436, 0.6822, 0.652], ["O", 0.0081, 0.4964, 0.6499], ["O", 0.2774, 0.6113, 0.7089], ["Si", 0.9921, 0.5249, 0.9264], ["Si", 0.2287, 0.3499, 0.8462], ["O", 0.8764, 0.1263, 0.854], ["O", 0.52, 0.0251, 0.6491], ["O", 0.9827, 0.9946, 0.6456], ["O", 0.3111, 0.3282, 0.8739], ["O", 0.9092, 0.9158, 0.8309], ["Si", 0.678, 0.6729, 0.6619], ["Si", 0.5078, 0.8352, 0.9508], ["Si", 0.2773, 0.0082, 0.94], ["O", 0.7246, 0.427, 0.8175], ["O", 0.0943, 0.6471, 0.9017], ["O", 0.1097, 0.3892, 0.8571], ["O", 0.8507, 0.5411, 0.9214], ["O", 0.4201, 0.1581, 0.864], ["O", 0.6604, 0.1111, 0.8918], ["Si", 0.8107, 0.6643, 0.9307], ["O", 0.3233, 0.3696, 0.6939], ["O", 0.8121, 0.9667, 0.6926], ["O", 0.5329, 0.8137, 0.6992], ["O", 0.1259, 0.1801, 0.8314], ["Si", 0.6752, 0.9628, 0.7092], ["Si", 0.8321, 0.9684, 0.7659], ["Si", 0.3732, 0.7493, 0.686], ["O", 0.5943, 0.4396, 0.8668], ["O", 0.6684, 0.3176, 0.7046], ["O", 0.4553, 0.4531, 0.9654], ["O", 0.3312, 0.4657, 0.8228]]}, "structure_after_r2scan": {"lattice_angstrom": [[9.228, 5.328, 0.0], [-9.228, 5.328, 0.0], [0.0, 0.0, 44.773]], "sites_fractional": [["Si", 0.0, 0.5009, 0.6141], ["Si", 0.1717, 0.8429, 0.6131], ["Si", 0.9959, 0.9964, 0.6095], ["Si", 0.1689, 0.3384, 0.6092], ["Si", 0.3355, 0.6708, 0.6142], ["Si", 0.3267, 0.1701, 0.6115], ["Si", 0.5058, 0.5031, 0.6112], ["Si", 0.666, 0.829, 0.6106], ["Si", 0.5051, 0.0051, 0.6128], ["Si", 0.6626, 0.3254, 0.6144], ["Si", 0.834, 0.6667, 0.6112], ["Si", 0.8389, 0.1657, 0.6117], ["C", 0.1684, 0.6709, 0.6003], ["C", 0.3373, 0.0067, 0.5986], ["C", 0.1622, 0.167, 0.5966], ["C", 0.3379, 0.5057, 0.5984], ["C", 0.5001, 0.835, 0.5991], ["C", 0.4994, 0.3325, 0.599], ["C", 0.6686, 0.6665, 0.5959], ["C", 0.8306, 0.9977, 0.5969], ["C", 0.6721, 0.1677, 0.5985], ["C", 0.8308, 0.4966, 0.5999], ["C", 0.0023, 0.8328, 0.5978], ["C", 0.001, 0.3359, 0.5978], ["Si", 0.167, 0.6675, 0.5569], ["Si", 0.3342, 0.0013, 0.5562], ["Si", 0.1657, 0.1664, 0.555], ["Si", 0.3347, 0.5019, 0.5559], ["Si", 0.4995, 0.8333, 0.5563], ["Si", 0.5002, 0.333, 0.5562], ["Si", 0.6669, 0.6664, 0.555], ["Si", 0.8322, 0.9994, 0.5553], ["Si", 0.6679, 0.167, 0.5562], ["Si", 0.8323, 0.4985, 0.5568], ["Si", 0.0004, 0.8327, 0.5557], ["Si", 0.9996, 0.3337, 0.5558], ["C", 0.1667, 0.5, 0.5419], ["C", 0.3333, 0.8333, 0.5419], ["C", 0.1667, 1.0, 0.5419], ["C", 0.3333, 0.3333, 0.5419], ["C", 0.5, 0.6667, 0.5419], ["C", 0.5, 0.1667, 0.5419], ["C", 0.6667, 0.5, 0.5419], ["C", 0.8333, 0.8333, 0.5419], ["C", 0.6667, 1.0, 0.5419], ["C", 0.8333, 0.3333, 0.5419], ["C", 0.0, 0.6667, 0.5419], ["C", 0.0, 0.1667, 0.5419], ["Si", 0.1667, 0.5, 0.4996], ["Si", 0.3333, 0.8333, 0.4996], ["Si", 0.1667, 1.0, 0.4996], ["Si", 0.3333, 0.3333, 0.4996], ["Si", 0.5, 0.6667, 0.4996], ["Si", 0.5, 0.1667, 0.4996], ["Si", 0.6667, 0.5, 0.4996], ["Si", 0.8333, 0.8333, 0.4996], ["Si", 0.6667, 1.0, 0.4996], ["Si", 0.8333, 0.3333, 0.4996], ["Si", 0.0, 0.6667, 0.4996], ["Si", 0.0, 0.1667, 0.4996], ["C", 0.1667, 0.6667, 0.4855], ["C", 0.3333, 0.0, 0.4855], ["C", 0.1667, 0.1667, 0.4855], ["C", 0.3333, 0.5, 0.4855], ["C", 0.5, 0.8333, 0.4855], ["C", 0.5, 0.3333, 0.4855], ["C", 0.6667, 0.6667, 0.4855], ["C", 0.8333, 0.0, 0.4855], ["C", 0.6667, 0.1667, 0.4855], ["C", 0.8333, 0.5, 0.4855], ["C", 0.0, 0.8333, 0.4855], ["C", 0.0, 0.3333, 0.4855], ["Si", 0.1667, 0.6667, 0.4433], ["Si", 0.3333, 0.0, 0.4433], ["Si", 0.1667, 0.1667, 0.4433], ["Si", 0.3333, 0.5, 0.4433], ["Si", 0.5, 0.8333, 0.4433], ["Si", 0.5, 0.3333, 0.4433], ["Si", 0.6667, 0.6667, 0.4433], ["Si", 0.8333, 0.0, 0.4433], ["Si", 0.6667, 0.1667, 0.4433], ["Si", 0.8333, 0.5, 0.4433], ["Si", 0.0, 0.8333, 0.4433], ["Si", 0.0, 0.3333, 0.4433], ["C", 1.0, 0.5, 0.4294], ["C", 0.1667, 0.8333, 0.4294], ["C", 0.0, 0.0, 0.4294], ["C", 0.1667, 0.3333, 0.4294], ["C", 0.3333, 0.6667, 0.4294], ["C", 0.3333, 0.1667, 0.4294], ["C", 0.5, 0.5, 0.4294], ["C", 0.6667, 0.8333, 0.4294], ["C", 0.5, 1.0, 0.4294], ["C", 0.6667, 0.3333, 0.4294], ["C", 0.8333, 0.6667, 0.4294], ["C", 0.8333, 0.1667, 0.4294], ["Si", 1.0, 0.5, 0.3871], ["Si", 0.1667, 0.8333, 0.3871], ["Si", 0.0, 0.0, 0.3871], ["Si", 0.1667, 0.3333, 0.3871], ["Si", 0.3333, 0.6667, 0.3871], ["Si", 0.3333, 0.1667, 0.3871], ["Si", 0.5, 0.5, 0.3871], ["Si", 0.6667, 0.8333, 0.3871], ["Si", 0.5, 1.0, 0.3871], ["Si", 0.6667, 0.3333, 0.3871], ["Si", 0.8333, 0.6667, 0.3871], ["Si", 0.8333, 0.1667, 0.3871], ["C", 0.1667, 0.6667, 0.373], ["C", 0.3333, 0.0, 0.373], ["C", 0.1667, 0.1667, 0.373], ["C", 0.3333, 0.5, 0.373], ["C", 0.5, 0.8333, 0.373], ["C", 0.5, 0.3333, 0.373], ["C", 0.6667, 0.6667, 0.373], ["C", 0.8333, 0.0, 0.373], ["C", 0.6667, 0.1667, 0.373], ["C", 0.8333, 0.5, 0.373], ["C", 0.0, 0.8333, 0.373], ["C", 0.0, 0.3333, 0.373], ["H", 0.1667, 0.6667, 0.3491], ["H", 0.3333, 0.0, 0.3491], ["H", 0.1667, 0.1667, 0.3491], ["H", 0.3333, 0.5, 0.3491], ["H", 0.5, 0.8333, 0.3491], ["H", 0.5, 0.3333, 0.3491], ["H", 0.6667, 0.6667, 0.3491], ["H", 0.8333, 0.0, 0.3491], ["H", 0.6667, 0.1667, 0.3491], ["H", 0.8333, 0.5, 0.3491], ["H", 0.0, 0.8333, 0.3491], ["H", 0.0, 0.3333, 0.3491], ["Si", 0.0026, 0.5053, 0.9989], ["Si", 0.1702, 0.8363, 0.9995], ["Si", 0.9972, 0.9959, 0.0008], ["Si", 0.1595, 0.3285, 0.9984], ["Si", 0.3345, 0.6671, 0.0007], ["Si", 0.3337, 0.1601, 0.0003], ["Si", 0.4899, 0.4902, 0.0007], ["Si", 0.6643, 0.8304, 0.0011], ["Si", 0.501, 0.9961, 0.0015], ["Si", 0.6616, 0.3371, 0.9988], ["Si", 0.8334, 0.6678, 0.0012], ["Si", 0.8332, 0.1677, 0.9996], ["C", 0.1679, 0.6688, 0.0134], ["C", 0.3349, 0.9975, 0.015], ["C", 0.1664, 0.165, 0.0128], ["C", 0.3267, 0.4961, 0.0133], ["C", 0.5001, 0.831, 0.0161], ["C", 0.496, 0.3288, 0.015], ["C", 0.662, 0.6616, 0.0136], ["C", 0.8317, 0.9994, 0.014], ["C", 0.6662, 0.1694, 0.0124], ["C", 0.8329, 0.4994, 0.0131], ["C", 0.0016, 0.8328, 0.0145], ["C", 0.9985, 0.3353, 0.0135], ["Si", 0.1669, 0.6673, 0.0559], ["Si", 0.3334, 0.9992, 0.0565], ["Si", 0.1669, 0.1667, 0.0557], ["Si", 0.3315, 0.4988, 0.0559], ["Si", 0.4998, 0.8327, 0.057], ["Si", 0.4992, 0.332, 0.0565], ["Si", 0.6653, 0.6654, 0.0561], ["Si", 0.8328, 0.9999, 0.0562], ["Si", 0.6667, 0.1677, 0.0556], ["Si", 0.8332, 0.4993, 0.0557], ["Si", 0.0009, 0.8333, 0.0563], ["Si", 0.9999, 0.334, 0.0558], ["C", 0.1667, 0.5, 0.0702], ["C", 0.3333, 0.8333, 0.0702], ["C", 0.1667, 1.0, 0.0702], ["C", 0.3333, 0.3333, 0.0702], ["C", 0.5, 0.6667, 0.0702], ["C", 0.5, 0.1667, 0.0702], ["C", 0.6667, 0.5, 0.0702], ["C", 0.8333, 0.8333, 0.0702], ["C", 0.6667, 1.0, 0.0702], ["C", 0.8333, 0.3333, 0.0702], ["C", 0.0, 0.6667, 0.0702], ["C", 0.0, 0.1667, 0.0702], ["Si", 0.1667, 0.5, 0.1125], ["Si", 0.3333, 0.8333, 0.1125], ["Si", 0.1667, 1.0, 0.1125], ["Si", 0.3333, 0.3333, 0.1125], ["Si", 0.5, 0.6667, 0.1125], ["Si", 0.5, 0.1667, 0.1125], ["Si", 0.6667, 0.5, 0.1125], ["Si", 0.8333, 0.8333, 0.1125], ["Si", 0.6667, 1.0, 0.1125], ["Si", 0.8333, 0.3333, 0.1125], ["Si", 0.0, 0.6667, 0.1125], ["Si", 0.0, 0.1667, 0.1125], ["C", 0.1667, 0.6667, 0.1266], ["C", 0.3333, 0.0, 0.1266], ["C", 0.1667, 0.1667, 0.1266], ["C", 0.3333, 0.5, 0.1266], ["C", 0.5, 0.8333, 0.1266], ["C", 0.5, 0.3333, 0.1266], ["C", 0.6667, 0.6667, 0.1266], ["C", 0.8333, 0.0, 0.1266], ["C", 0.6667, 0.1667, 0.1266], ["C", 0.8333, 0.5, 0.1266], ["C", 0.0, 0.8333, 0.1266], ["C", 0.0, 0.3333, 0.1266], ["Si", 0.1667, 0.6667, 0.1687], ["Si", 0.3333, 0.0, 0.1687], ["Si", 0.1667, 0.1667, 0.1687], ["Si", 0.3333, 0.5, 0.1687], ["Si", 0.5, 0.8333, 0.1687], ["Si", 0.5, 0.3333, 0.1687], ["Si", 0.6667, 0.6667, 0.1687], ["Si", 0.8333, 0.0, 0.1687], ["Si", 0.6667, 0.1667, 0.1687], ["Si", 0.8333, 0.5, 0.1687], ["Si", 0.0, 0.8333, 0.1687], ["Si", 0.0, 0.3333, 0.1687], ["C", 1.0, 0.5, 0.1826], ["C", 0.1667, 0.8333, 0.1826], ["C", 0.0, 0.0, 0.1826], ["C", 0.1667, 0.3333, 0.1826], ["C", 0.3333, 0.6667, 0.1826], ["C", 0.3333, 0.1667, 0.1826], ["C", 0.5, 0.5, 0.1826], ["C", 0.6667, 0.8333, 0.1826], ["C", 0.5, 1.0, 0.1826], ["C", 0.6667, 0.3333, 0.1826], ["C", 0.8333, 0.6667, 0.1826], ["C", 0.8333, 0.1667, 0.1826], ["Si", 1.0, 0.5, 0.2249], ["Si", 0.1667, 0.8333, 0.2249], ["Si", 0.0, 0.0, 0.2249], ["Si", 0.1667, 0.3333, 0.2249], ["Si", 0.3333, 0.6667, 0.2249], ["Si", 0.3333, 0.1667, 0.2249], ["Si", 0.5, 0.5, 0.2249], ["Si", 0.6667, 0.8333, 0.2249], ["Si", 0.5, 1.0, 0.2249], ["Si", 0.6667, 0.3333, 0.2249], ["Si", 0.8333, 0.6667, 0.2249], ["Si", 0.8333, 0.1667, 0.2249], ["C", 0.1667, 0.6667, 0.239], ["C", 0.3333, 0.0, 0.239], ["C", 0.1667, 0.1667, 0.239], ["C", 0.3333, 0.5, 0.239], ["C", 0.5, 0.8333, 0.239], ["C", 0.5, 0.3333, 0.239], ["C", 0.6667, 0.6667, 0.239], ["C", 0.8333, 0.0, 0.239], ["C", 0.6667, 0.1667, 0.239], ["C", 0.8333, 0.5, 0.239], ["C", 0.0, 0.8333, 0.239], ["C", 0.0, 0.3333, 0.239], ["H", 0.1667, 0.6667, 0.2629], ["H", 0.3333, 0.0, 0.2629], ["H", 0.1667, 0.1667, 0.2629], ["H", 0.3333, 0.5, 0.2629], ["H", 0.5, 0.8333, 0.2629], ["H", 0.5, 0.3333, 0.2629], ["H", 0.6667, 0.6667, 0.2629], ["H", 0.8333, 0.0, 0.2629], ["H", 0.6667, 0.1667, 0.2629], ["H", 0.8333, 0.5, 0.2629], ["H", 0.0, 0.8333, 0.2629], ["H", 0.0, 0.3333, 0.2629], ["O", 0.1817, 0.3497, 0.646], ["O", 0.6395, 0.0703, 0.6971], ["O", 0.8472, 0.3284, 0.8631], ["Si", 0.9417, 0.0582, 0.8273], ["O", 0.2465, 0.8901, 0.7976], ["Si", 0.0446, 0.6783, 0.8692], ["O", 0.6381, 0.29, 0.6507], ["O", 0.5041, 0.8347, 0.9157], ["Si", 0.4861, 0.954, 0.896], ["O", 0.485, 0.3289, 0.7512], ["O", 0.3796, 0.9864, 0.9162], ["O", 0.8672, 0.6081, 0.8626], ["Si", 0.5487, 0.4096, 0.9419], ["O", 0.8452, 0.1753, 0.9631], ["Si", 0.2271, 0.2564, 0.6689], ["O", 0.023, 0.5322, 0.9627], ["Si", 0.5388, 0.9086, 0.8342], ["O", 0.6452, 0.0839, 0.8335], ["Si", 0.4455, 0.283, 0.8802], ["O", 0.8894, 0.5238, 0.7251], ["Si", 0.0952, 0.9444, 0.7362], ["O", 0.0666, 0.1769, 0.6857], ["O", 0.6257, 0.8197, 0.8383], ["O", 0.6667, 0.804, 0.6469], ["O", 0.1861, 0.8812, 0.6487], ["O", 0.3583, 0.6861, 0.9642], ["O", 0.4318, 0.8781, 0.8628], ["Si", 0.8326, 0.4056, 0.793], ["O", 0.724, 0.7906, 0.7839], ["O", 0.5329, 0.52, 0.6478], ["O", 0.1569, 0.0145, 0.9201], ["O", 0.3689, 0.5433, 0.7587], ["O", 0.8409, 0.6837, 0.9656], ["O", 0.6736, 0.6072, 0.8244], ["Si", 0.3782, 0.9017, 0.7786], ["Si", 0.7214, 0.5058, 0.8447], ["Si", 0.9846, 0.2416, 0.9406], ["O", 0.9157, 0.5755, 0.7827], ["O", 0.6372, 0.5655, 0.9246], ["O", 0.973, 0.1136, 0.9187], ["Si", 0.9184, 0.0624, 0.6682], ["O", 0.3578, 0.7912, 0.7515], ["Y", 0.2482, 0.0185, 0.8346], ["O", 0.1161, 0.557, 0.7538], ["O", 0.9436, 0.3634, 0.8091], ["O", 0.669, 0.639, 0.6968], ["Si", 0.9982, 0.4133, 0.8435], ["Si", 0.7982, 0.3433, 0.7272], ["O", 0.3422, 0.1377, 0.964], ["Si", 0.7534, 0.1535, 0.862], ["O", 0.295, 0.83, 0.6934], ["Si", 0.3899, 0.1686, 0.7669], ["O", 0.7615, 0.3096, 0.763], ["O", 0.473, 0.8649, 0.8016], ["Si", 0.0045, 0.6198, 0.7515], ["Si", 0.9965, 0.9804, 0.9291], ["O", 0.5048, 0.9722, 0.9653], ["O", 0.8618, 0.1566, 0.6487], ["Si", 0.2863, 0.6194, 0.7457], ["Y", 0.0684, 0.4105, 0.6852], ["O", 0.3768, 0.2163, 0.8004], ["Si", 0.2572, 0.9491, 0.6811], ["Y", 0.5365, 0.414, 0.7061], ["O", 0.4615, 0.0649, 0.7639], ["Y", 0.466, 0.4607, 0.7895], ["O", 0.7092, 0.9614, 0.7443], ["Si", 0.7305, 0.7779, 0.8203], ["O", 0.9877, 0.9846, 0.9649], ["O", 0.9797, 0.3631, 0.9196], ["O", 0.8192, 0.6712, 0.6474], ["O", 0.1881, 0.8576, 0.9627], ["O", 0.8826, 0.8195, 0.916], ["O", 0.8912, 0.0655, 0.7929], ["O", 0.2945, 0.1819, 0.6476], ["O", 0.1317, 0.9566, 0.7004], ["O", 0.0759, 0.7888, 0.7453], ["Si", 0.5748, 0.1509, 0.6762], ["O", 0.6441, 0.3584, 0.9626], ["O", 0.1302, 0.3112, 0.9619], ["O", 0.9486, 0.9442, 0.7461], ["O", 0.2286, 0.082, 0.7517], ["O", 0.4634, 0.2924, 0.9162], ["O", 0.4074, 0.1053, 0.687], ["O", 0.9019, 0.2882, 0.7148], ["O", 0.1233, 0.8456, 0.8639], ["O", 0.0788, 0.5859, 0.8447], ["O", 0.6456, 0.8275, 0.9645], ["O", 0.3413, 0.6749, 0.6516], ["O", 0.0026, 0.4925, 0.6499], ["O", 0.2699, 0.5924, 0.7078], ["Si", 0.9919, 0.5186, 0.9268], ["Si", 0.2204, 0.3218, 0.8459], ["O", 0.8691, 0.0988, 0.8543], ["O", 0.5168, 0.0163, 0.6489], ["O", 0.9798, 0.9878, 0.6458], ["O", 0.3043, 0.3004, 0.8733], ["O", 0.896, 0.8873, 0.8309], ["Si", 0.6771, 0.6679, 0.6621], ["Si", 0.5029, 0.8281, 0.9513], ["Si", 0.2745, 0.9999, 0.9405], ["O", 0.7184, 0.3995, 0.8179], ["O", 0.0934, 0.6361, 0.9014], ["O", 0.1034, 0.3625, 0.8573], ["O", 0.8524, 0.5379, 0.9218], ["O", 0.4221, 0.1383, 0.8653], ["O", 0.6535, 0.0894, 0.8916], ["Si", 0.8079, 0.6581, 0.9306], ["O", 0.3251, 0.357, 0.6944], ["O", 0.809, 0.9591, 0.6926], ["O", 0.5264, 0.7959, 0.6998], ["O", 0.1176, 0.152, 0.8314], ["Si", 0.6685, 0.9475, 0.7091], ["Si", 0.8218, 0.9448, 0.7659], ["Si", 0.3678, 0.7342, 0.6858], ["O", 0.5891, 0.4207, 0.8666], ["O", 0.6586, 0.2971, 0.705], ["O", 0.4573, 0.4503, 0.9652], ["O", 0.3229, 0.4363, 0.8222]]}, "definitions": "The barrier for holes is the channel's valence edge less the insulator's, and that for electrons is the insulator's conduction edge less the channel's. By our own rule, the glass's valence edge passes over one filled level for every 20 anions, which in oxides usually puts it 0.2 to 0.7 eV under the highest, and with nitrogen can put it further. Its conduction edge passes over up to as many empty levels that are spread over fewer than ten atoms.", "run_times": ["r²SCAN and HSE06 on the channel's crystal (8 atoms): 8 s on 16 vCPUs (Intel Xeon).", "melt, quench and vibrations of the glass with PET-MAD, 6 runs (115 atoms): 2,351 to 2,452 s each on 4 vCPUs (AMD EPYC).", "r²SCAN relaxation of the glass in the DFT code, 6 runs (115 atoms): 103 to 440 s each on 16 vCPUs (AMD EPYC).", "levels of the glass in the DFT code, once with HSE06 and twice with dielectric-dependent PBE0, 6 runs (115 atoms): 226 to 365 s each on 16 vCPUs (AMD EPYC).", "melt and quench of the insulator on the channel with PET-MAD, 10 runs (286 atoms): 726 to 3,423 s each on 16 vCPUs (AMD EPYC, Intel Xeon).", "r²SCAN relaxation of the stack in the DFT code, 10 runs (382 atoms): 170 to 627 s each on 16 vCPUs (AMD EPYC, Intel Xeon)."]}